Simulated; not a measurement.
{"material": "Mg(0001) on TiSi₂(001) (C54 structure)", "family": "metal films on ceramics with which they would react", "design": {"metal": "Mg(0001)", "substrate": "TiSi2(001)"}, "interface": "Mg(0001) on TiSi₂(001) (C54 structure)", "metal_structure": "hcp", "model": "A clean film on a clean face, at 0 K. It is strained to a common cell with at least six of its atoms to a layer, and never to a smaller one or a multiple of that, even where the two lattices match, so it usually meets the face at many different sites. The work of adhesion is the work to part them, or twice the metal's surface energy if that is less. The contact angle follows from it by the Young–Dupré equation.", "method": "r²SCAN+rVV10 with PAW at 450 eV, in the DFT code. The learned potential PET-MAD searched for the face's reconstruction and the film's placing, and DFT relaxed the lowest that it found, with the ceramic's lower half held and the film's outer layers rigid. There is no dipole correction. Each material's crystal and surface energy, and an insulator's band edges, were calculated once beforehand, and aren't among this design's timed runs.", "check_against_measurements": {"summary": "This method failed its check. On 45 pairs that would react, changes in the work of adhesion were 1.3 J/m² from those of liquid drops, mostly read at second hand, where 0.45 was allowed and predicting none gives 0.94. Under half of the large changes had the right sign. The drops' works were divided by 0.78, for temperature. A real drop lies on the products of its reaction, while this film lies on the unreacted crystal. The angle was not scored, and the height and any barrier are unchecked.", "properties": {}}, "work_of_adhesion_J_per_m2": 1.33, "work_to_part_J_per_m2": 1.69, "work_to_part_before_sides_relax_J_per_m2": 1.81, "work_to_part_by_PET_MAD_J_per_m2": 1.55, "given_back_as_sides_relax_J_per_m2": {"film": 0.04, "ceramic": 0.07}, "contact_angle_degrees": 0, "metal_surface_energy_J_per_m2": 0.66, "ceramic_surface_energy_mean_of_both_faces_J_per_m2": 2.26, "first_layer_above_highest_ceramic_atom_angstrom": 2.4, "first_layer_to_nearest_ceramic_atom": {"Mg–Si": {"least_angstrom": 2.61, "mean_angstrom": 2.89, "film_atoms": 9, "film_atoms_near_the_least": 8, "near_means_within_angstrom": 0.35}, "Mg–Ti": {"least_angstrom": 2.85, "mean_angstrom": 3.13, "film_atoms": 9, "film_atoms_near_the_least": 7, "near_means_within_angstrom": 0.35}}, "in_the_top_angstrom_of_a_cell_of_the_bare_face": "1 Ti and 2 Si", "area_angstrom2": 78.3, "film_principal_strains": [-0.0011, -0.0075], "angle_as_laid_between_film_shortest_in_plane_bond_and_face_shortest_repeat_degrees": 0.0, "k_mesh": [3, 3, 1], "crystals": ["TiSi₂ is indexed in Fddd, with a = 4.771 Å, b = 8.210 Å, c = 8.514 Å, as DFT relaxed it. It started from the Crystallography Open Database's entry 1532210, which PET-MAD relaxed first."], "structure_relaxed_by_PET_MAD": {"cell_angstrom": [[-4.702, 8.25, 0.0], [-9.495, 0.0, 0.0], [0.0, 0.0, 27.676]], "elements": ["Si", "Si", "Si", "Si", "Si", "Si", "Si", "Si", "Ti", "Ti", "Ti", "Ti", "Ti", "Ti", "Ti", "Ti", "Si", "Si", "Si", "Si", "Si", "Si", "Si", "Si", "Ti", "Ti", "Ti", "Ti", "Si", "Si", "Si", "Si", "Si", "Si", "Si", "Si", "Ti", "Ti", "Ti", "Ti", "Si", "Si", "Si", "Si", "Si", "Si", "Si", "Si", "Mg", "Mg", "Mg", "Mg", "Mg", "Mg", "Mg", "Mg", "Mg", "Mg", "Mg", "Mg", "Mg", "Mg", "Mg", "Mg", "Mg", "Mg", "Mg", "Mg", "Mg", "Mg", "Mg", "Mg", "Mg", "Mg", "Mg", "Mg", "Mg", "Mg", "Mg", "Mg", "Mg", "Mg", "Mg", "Mg"], "positions_angstrom": [[-3.529, 0.607, 5.513], [-5.88, 4.732, 5.513], [-8.277, 0.607, 5.513], [-10.628, 4.732, 5.513], [-3.571, 3.518, 5.513], [-5.922, 7.643, 5.513], [-8.319, 3.518, 5.513], [-10.67, 7.643, 5.513], [-5.924, 2.062, 5.5], [-8.274, 6.187, 5.5], [-1.176, 2.062, 5.5], [-3.527, 6.187, 5.5], [-3.549, 2.062, 7.63], [-5.9, 6.187, 7.63], [-8.297, 2.062, 7.63], [-10.648, 6.187, 7.63], [-5.944, 3.454, 7.63], [-8.295, 7.579, 7.63], [-10.692, 3.454, 7.63], [-13.043, 7.579, 7.63], [-1.154, 0.671, 7.63], [-3.505, 4.796, 7.63], [-5.902, 0.671, 7.63], [-8.253, 4.796, 7.63], [-2.377, 0.004, 9.799], [-4.723, 4.097, 9.74], [-7.12, 0.002, 9.807], [-9.474, 4.152, 9.742], [-2.329, 2.734, 9.782], [-4.677, 6.876, 9.728], [-7.071, 2.732, 9.771], [-9.425, 6.869, 9.81], [-4.778, 1.382, 9.809], [-7.126, 5.526, 9.767], [-9.523, 1.381, 9.73], [-11.867, 5.518, 9.778], [-2.342, 4.135, 11.88], [0.009, 0.003, 11.872], [-7.089, 4.136, 11.868], [-4.758, -0.005, 11.947], [-2.334, 1.442, 11.982], [-4.721, 5.555, 11.737], [-7.184, 1.474, 11.986], [-9.458, 5.504, 11.948], [-4.705, 2.745, 11.954], [-7.01, 6.821, 11.974], [-9.481, 2.698, 11.751], [-11.882, 6.805, 11.98], [-20.4, 11.0, 14.334], [-17.33, 11.009, 14.353], [-23.577, 11.094, 14.357], [-18.856, 8.337, 14.819], [-15.78, 8.312, 14.378], [-21.959, 8.318, 14.36], [-22.064, 13.876, 14.327], [-18.805, 13.862, 14.322], [-25.12, 13.891, 14.33], [-22.0, 10.178, 16.962], [-18.842, 10.242, 17.068], [-15.681, 10.179, 16.959], [-20.494, 7.403, 17.078], [-17.224, 7.402, 17.079], [-14.108, 7.428, 16.967], [-23.575, 12.948, 16.976], [-20.407, 12.936, 16.945], [-17.24, 12.935, 16.955], [-20.425, 11.121, 19.613], [-17.26, 11.121, 19.613], [-23.59, 11.121, 19.613], [-18.858, 8.371, 19.613], [-15.692, 8.371, 19.613], [-22.023, 8.371, 19.613], [-21.992, 13.871, 19.613], [-18.827, 13.871, 19.613], [-25.157, 13.871, 19.613], [-22.012, 10.204, 22.176], [-18.847, 10.204, 22.176], [-15.682, 10.204, 22.176], [-20.445, 7.454, 22.176], [-17.28, 7.454, 22.176], [-14.115, 7.454, 22.176], [-23.58, 12.954, 22.176], [-20.414, 12.954, 22.176], [-17.249, 12.954, 22.176]]}, "structure_relaxed_by_DFT": {"cell_angstrom": [[-4.702, 8.25, 0.0], [-9.495, 0.0, 0.0], [0.0, 0.0, 27.676]], "elements": ["Si", "Si", "Si", "Si", "Si", "Si", "Si", "Si", "Ti", "Ti", "Ti", "Ti", "Ti", "Ti", "Ti", "Ti", "Si", "Si", "Si", "Si", "Si", "Si", "Si", "Si", "Ti", "Ti", "Ti", "Ti", "Si", "Si", "Si", "Si", "Si", "Si", "Si", "Si", "Ti", "Ti", "Ti", "Ti", "Si", "Si", "Si", "Si", "Si", "Si", "Si", "Si", "Mg", "Mg", "Mg", "Mg", "Mg", "Mg", "Mg", "Mg", "Mg", "Mg", "Mg", "Mg", "Mg", "Mg", "Mg", "Mg", "Mg", "Mg", "Mg", "Mg", "Mg", "Mg", "Mg", "Mg", "Mg", "Mg", "Mg", "Mg", "Mg", "Mg", "Mg", "Mg", "Mg", "Mg", "Mg", "Mg"], "positions_angstrom": [[-3.529, 0.607, 5.513], [-5.88, 4.732, 5.513], [-8.277, 0.607, 5.513], [-10.628, 4.732, 5.513], [-3.571, 3.518, 5.513], [-5.922, 7.643, 5.513], [-8.319, 3.518, 5.513], [-10.67, 7.643, 5.513], [-5.924, 2.062, 5.5], [-8.274, 6.187, 5.5], [-1.176, 2.062, 5.5], [-3.527, 6.187, 5.5], [-3.549, 2.062, 7.63], [-5.9, 6.187, 7.63], [-8.297, 2.062, 7.63], [-10.648, 6.187, 7.63], [-5.944, 3.454, 7.63], [-8.295, 7.579, 7.63], [-10.692, 3.454, 7.63], [-13.043, 7.579, 7.63], [-1.154, 0.671, 7.63], [-3.505, 4.796, 7.63], [-5.902, 0.671, 7.63], [-8.253, 4.796, 7.63], [-2.378, 0.005, 9.828], [-4.721, 4.097, 9.754], [-7.119, 0.006, 9.839], [-9.473, 4.154, 9.762], [-2.336, 2.709, 9.792], [-4.683, 6.871, 9.741], [-7.071, 2.719, 9.787], [-9.429, 6.851, 9.814], [-4.772, 1.402, 9.814], [-7.127, 5.549, 9.784], [-9.515, 1.392, 9.751], [-11.858, 5.541, 9.787], [-2.346, 4.136, 11.879], [0.014, -0.002, 11.889], [-7.084, 4.142, 11.882], [-4.764, -0.002, 11.95], [-2.328, 1.454, 12.024], [-4.725, 5.559, 11.746], [-7.176, 1.486, 12.025], [-9.464, 5.528, 11.963], [-4.693, 2.718, 11.965], [-7.014, 6.828, 12.012], [-9.478, 2.696, 11.778], [-11.887, 6.781, 12.006], [-20.392, 11.007, 14.371], [-17.332, 11.013, 14.386], [-23.569, 11.1, 14.393], [-18.868, 8.336, 14.801], [-15.795, 8.315, 14.409], [-21.958, 8.312, 14.391], [-22.072, 13.889, 14.367], [-18.83, 13.846, 14.353], [-25.135, 13.874, 14.366], [-22.0, 10.17, 16.99], [-18.843, 10.232, 17.074], [-15.685, 10.176, 16.985], [-20.49, 7.394, 17.087], [-17.235, 7.4, 17.086], [-14.114, 7.424, 16.991], [-23.58, 12.939, 17.008], [-20.414, 12.93, 16.978], [-17.25, 12.93, 16.988], [-20.427, 11.107, 19.586], [-17.262, 11.107, 19.586], [-23.592, 11.107, 19.586], [-18.86, 8.357, 19.586], [-15.695, 8.357, 19.586], [-22.025, 8.357, 19.586], [-21.994, 13.857, 19.586], [-18.829, 13.857, 19.586], [-25.159, 13.857, 19.586], [-22.015, 10.19, 22.149], [-18.85, 10.19, 22.149], [-15.684, 10.19, 22.149], [-20.448, 7.44, 22.149], [-17.282, 7.44, 22.149], [-14.117, 7.44, 22.149], [-23.582, 12.94, 22.149], [-20.417, 12.94, 22.149], [-17.252, 12.94, 22.149]]}, "work_of_adhesion_is_capped": "The calculated work to part is larger than the metal's own work of cohesion, so the work of adhesion is the latter. The work to part is the interface's, and a margin of under about 0.1 J/m² doesn't settle which would break first.", "notes_on_the_results": {"warnings": ["By PET-MAD's energies of known phases, these two would react, by 0.12 eV an atom. This is their contact before any new phase has grown."]}, "run_times": ["search of a film's placings with PET-MAD (84 atoms): 30 s on 16 vCPUs (Intel Xeon).", "r²SCAN+rVV10 relaxation of a slab, 5 runs (36 to 84 atoms): 31 to 152 s each on 16 vCPUs (Intel Xeon)."]}